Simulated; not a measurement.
{"formula": "Cs2AgIrCl6", "space_group": "Fm-3m", "property": "relaxed structure and formation energy", "method": {"name": "r²SCAN+rVV10", "program": "dft"}, "notes": ["A learned potential took the relaxation's first steps, and DFT finished it. No distortion of lower symmetry was looked for, except any that an order of spins or orbitals brings, so the crystal may be unstable against one.", "The values with spin–orbit coupling rest on a further run, with no atom moved. All the others leave it out.", "The hull is built from a list of measured and predicted phases of these elements, in the same method. Most of those were relaxed by a learned potential and then loosely by DFT, which in a few left the potential's cell as it was.", "In our tests the cohesive energies of 22 transition metals missed by 0.4 eV per atom on average, and a compound carries its elements' errors in proportion.", "The formation energy is relative to bcc Cs, fcc Ag, fcc Ir and Cl₂ molecules.", "Our list of phases has no other structure of this formula, so none was compared.", "r²SCAN+rVV10 puts Cu's and Ag's filled d levels too high, so such a compound's gap is typically 1 to 2 eV too narrow, and can close.", "With spin–orbit coupling a gap in r²SCAN+rVV10 is usually too narrow, so it needn't be nearer the real one than the gap without."], "values": {"formation_energy_eV_per_atom": -1.436, "energy_above_hull_meV_per_atom": 0, "cohesive_energy_eV_per_atom": 3.46, "band_gap_eV": 1.05, "gap_is_direct": true, "least_direct_gap_eV": 1.05, "density_g_per_cm3": 4.99, "volume_Å3_per_atom": 25.9, "magnetic_order": "none", "formation_energy_with_spin_orbit_eV_per_atom": -1.443, "band_gap_with_spin_orbit_eV": 0.88, "least_direct_gap_with_spin_orbit_eV": 0.88, "dimensions_of_bonding": 3, "is_polar": false, "nearest_neighbours_Å": {"Ir–Cl": 2.37, "Ag–Cl": 2.69, "Cs–Cl": 3.58}, "neighbours": {"Cs": "12 Cl at 3.58 Å [CsCl₁₂ cuboctahedron]", "Ag": "6 Cl at 2.69 Å [AgCl₆ octahedron]", "Ir": "6 Cl at 2.37 Å [IrCl₆ octahedron]", "Cl": "1 Ir at 2.37 Å, 1 Ag at 2.69 Å (Ir–Cl–Ag 180°) and 4 Cs at 3.58 Å"}, "lowest_mixture_of_other_formulas": [{"formula": "Cs2IrCl6", "space_group": "Fm-3m", "share_of_atoms": 0.45, "formation_energy_eV_per_atom": -1.55, "structure_is_from": "the Materials Project"}, {"formula": "Cs3IrCl6", "space_group": "C2/c", "share_of_atoms": 0.333, "formation_energy_eV_per_atom": -1.762, "structure_is_by_analogy": true}, {"formula": "AgCl", "space_group": "Fm-3m", "share_of_atoms": 0.2, "formation_energy_eV_per_atom": -0.673, "structure_is_from": "the Materials Project"}, {"formula": "Ir", "share_of_atoms": 0.017}], "energy_above_that_mixture_meV_per_atom": -16}, "structure": {"cell": {"a": 10.118}, "sites": [["Cs", "8c", 0.25, 0.25, 0.25], ["Ag", "4a", 0, 0, 0], ["Ir", "4b", 0.5, 0.5, 0.5], ["Cl", "24e", 0.2655, 0, 0]], "relaxed_in": "r²SCAN+rVV10", "before_relaxation": {"source": "a calculated one from the Open Quantum Materials Database", "space_group": "Fm-3m", "cell": {"a": 10.245}, "sites": [["Cs", "8c", 0.25, 0.25, 0.25], ["Ag", "4a", 0, 0, 0], ["Ir", "4b", 0.5, 0.5, 0.5], ["Cl", "24e", 0.2668, 0, 0]]}}, "notes_on_the_results": {"notes": ["Through its 6 Cl, Ag shares corners with 6 Ir. Through its 6 Cl, Ir shares corners with 6 Ag. That count leaves out Cs.", "The relaxed crystal is itself among the listed phases, one from our own calculations.", "No moments survive from a start with parallel spins.", "The band gap is direct, at X."], "on_the_method": {"known_error": "On compounds with a large volume per atom in our tests, it missed measured formation enthalpies by 0.06 eV per atom and volumes by 1.7% on average. Its competing phases and elements may have used any of our builds. Put on one zero, their energies agreed within 0.13 meV per atom in nine of ten, but about one magnetic run in fifty ended in another state."}}, "run_times": {"relaxation_and_ground_state": ["The learned potential PET-MAD, first guess at the structure, which DFT may not use (10 atoms): 10 s on 4 vCPUs (AMD EPYC).", "r²SCAN+rVV10 single point, 3 runs (10 atoms): from 9 s (3×3×3 k-mesh) to 15 s (4×4×4 k-mesh, spin-polarised) on 4 vCPUs (Intel Xeon), summing to 38 s.", "r²SCAN+rVV10 relaxation (10 atoms, 4×4×4 k-mesh, 5 steps): 17 s on 4 vCPUs (Intel Xeon).", "r²SCAN+rVV10 single point with band energies, 2 runs (10 atoms, 4×4×4 k-mesh): 9 s (bands at 3 k-points) and 11 s (bands at 20 k-points) on 4 vCPUs (Intel Xeon).", "r²SCAN+rVV10+SOC single point with band energies (10 atoms, 3×3×3 k-mesh, bands at 6 k-points): 21 s on 4 vCPUs (Intel Xeon).", "r²SCAN+rVV10+SOC single point with band energies (10 atoms, 3×3×3 k-mesh, with a search for the band edges over many further k-points): 9 s on 16 vCPUs (Intel Xeon).", "Together these used 9.5 vCPU-minutes."]}}